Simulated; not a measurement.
{"formula": "BaCaTe4", "space_group": "P4/nbm", "property": "point defect", "of": {"defect": "N on Te's site"}, "method": {"name": "HSE06 supercell at one k-point, with the atoms held where r²SCAN+rVV10 left them after a search in PBEsol, and corrected for its size", "program": "VASP 6.6.1, with our DFT code for the band gap and the permittivities, and pydefect 0.10.1 for the correction", "known_error": "Only two deep acceptors' levels were checked, which were 0.06 and 0.13 eV deeper than measured."}, "notes": ["Charges from +1 to −1 were calculated, in a supercell of 48 atoms whose images lie 13.0 Å apart. There, at one mean-value k-point, away from Γ, VASP relaxed eight defect structures with PBEsol, and then, with r²SCAN+rVV10, the best at each charge that the defect held. A relaxation stops, often at its first step in the second functional, once it is predicted to gain under 4 meV more in the first or 8 meV in the second, and that gain is counted. One that runs out of steps may have up to 50 meV left. The size correction (after Kumagai and Oba) uses a static permittivity of 10.6 to 14.0 by axis.", "Only the nearest neighbours are listed, so longer bonds may be left out.", "A shallow level's depth isn't the hybrid's own, since the model takes its mass and permittivity from the study in r²SCAN."], "caution": "Some of these results are doubtful; see the notes after them.", "values": {"host_band_gap_eV": 0.85, "stable_charges": [0, -1], "transition_levels": [{"charges": "0/-1", "above_valence_band_eV": 0.03, "below_conduction_band_eV": 0.82, "kind": "shallow acceptor"}]}, "structure": {"origin_choice": 2, "cell": {"a": 7.005, "c": 8.461}, "sites": [["Ba", "2a", 0.25, 0.25, 0], ["Ca", "2b", 0.25, 0.25, 0.5], ["Te", "8m", 0.1091, 0.8909, 0.2734]], "relaxed_in": "r²SCAN+rVV10", "starting_structure": "a calculated one from the Alexandria database"}, "ground_state": {"method": "r²SCAN+rVV10", "program": "our DFT code", "energy_above_hull_meV_per_atom": 34, "magnetic_order": "none"}, "notes_on_the_results": {"notes": ["VASP then ran HSE06 on two of the defect's structures and on the perfect cell, with the atoms held. Those are the states that were stable in r²SCAN or might become so, and the hybrid hasn't tested any other charge. The valence-band top is the perfect cell's highest level, moved by r²SCAN's step from its k-point to the true top, and the gap of 0.9 eV is HSE06's by our DFT code. These values leave out spin–orbit coupling, which narrows the ground state's gap by 0.05 eV.", "As the Fermi level rises through the gap, the defect's charge goes from 0 to −1. (0/−1) is shallow: no deeper state of its hole was found, and a hydrogen-like model with a calculated band mass of 0.36 free-electron masses binds it by roughly 0.03 eV. No positive state was found to be stable in the gap.", "Counting from the valence-band top, the study from r²SCAN+rVV10's energies, in the same gap, has (0/−1) shallow, about 0.03 eV from the valence-band top by a hydrogen-like model.", "At a charge of −1, it has 1 Te at 2.07 Å and 2 Ca at 2.39 Å, where Te had 1 Te at 2.79 Å and 2 Ca at 3.31 Å, and lies 0.5 Å off the site, and one Te atom has moved 1.3 Å towards the defect's site.", "In HSE06 some of the charge is in a band at a charge of 0, so that state is left out.", "These further numbers aren't settled. A state at a charge of 0 isn't counted, since some of the charge is in a band. If it is counted, then by HSE06's own states, at 0 and −1, (0/−1) lies 0.34 eV inside the valence band. The energy of so spread a hole depends on the cell. At its one k-point, the perfect crystal's highest filled level lies 0.50 eV below the valence-band top, and the hole gains up to 0.08 eV by exchange with itself.", "The remaining notes are on the crystal's structure and ground state.", "In r²SCAN+rVV10, a gap as narrow as this crystal's is often half the real one, or less."]}, "run_times": {"this_property": ["Our DFT code, r²SCAN single point, 2 runs (12 atoms): 8 s (36 k-points) and 15 s (96 k-points) on 4 vCPUs.", "Our DFT code, r²SCAN single point with band energies, 3 runs (12 atoms): from 11 s (54 k-points, bands at 4 k-points) to 2.0 min (64 k-points, bands at 39 k-points) on 4 vCPUs, summing to 2.4 min.", "Our DFT code, HSE06 single point with band energies (12 atoms, 32 k-points, bands at 1 k-point): 91 s on 16 vCPUs (Intel Xeon 6975P-C).", "Our DFT code, r²SCAN DFPT Γ-point phonons, permittivity and Born charges with their ground state (12 atoms, 64 k-points, further k-points of its own for the field's response): 81 s on 16 vCPUs (AMD EPYC).", "pydefect, finite-size charge corrections, 15 runs: 2 to 4 s each on 4 vCPUs (AMD EPYC), summing to 44 s.", "Its runs, timed or not, include those on the perfect crystal, and the semilocal search for the defect's structures."]}}